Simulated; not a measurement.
{"formula": "AlTa(PO4)2(SO4)", "space_group": "Cc", "property": "effective masses", "method": {"name": "r²SCAN without spin–orbit coupling or phonons, as the bare bands' conductivity masses, averaged over each edge's carriers at 300 K", "program": "The DFT code and BoltzTraP2 26.3.1"}, "notes": ["A carrier's mass is the harmonic mean over directions.", "The distance to the next band is the least at one k-point, among the states within 0.1 eV of the edge.", "Spin–orbit coupling on its heavy atoms can change the masses markedly.", "Values are capped at 50 mₑ. A heavier mass is only rough, and the interpolation's noise can make it far too light.", "Coordinates of k are in the reciprocal axes of the conventional cell.", "The remaining notes are on the crystal's structure and ground state.", "In a wide-gap oxide of Ti, V, Nb, Ta, Mo or W, the gap in r²SCAN is typically 0 to 15% below the measured edge of absorption, by our tests."], "caution": "Some of these results are doubtful; see the notes after them.", "values": {"electron_mass_mₑ": 4.2, "electron_masses_by_direction_mₑ": {"along c": 2.4, "along b": 3.4, "normal to the bc plane": "over 50"}, "electron_density_of_states_mass_mₑ": 5.0, "effective_density_of_conduction_states_at_300_K_per_cm3": 2.8e+20, "conduction_bottom_at": "zone-boundary point k = (1, 0, 0)", "distance_to_the_next_conduction_band_eV": 0.09, "hole_mass_mₑ": 4.0, "hole_masses_by_direction_mₑ": {"along c": 2.4, "along b": 3.2, "normal to the bc plane": "over 50"}, "hole_density_of_states_mass_mₑ": 6.6, "effective_density_of_valence_states_at_300_K_per_cm3": 4.2e+20, "valence_top_at": "Γ", "distance_to_the_next_valence_band_eV": 0.16}, "structure": {"cell": {"a": 14.701, "b": 8.468, "c": 8.758, "beta": 124.3}, "sites": [["Al", "4a", -0.003, 0.2479, -0.0013], ["Ta", "4a", 0.217, 0.2587, 0.6467], ["P", "4a", 0.0934, 0.4697, 0.8118], ["P", "4a", 0.4675, 0.4091, 0.8063], ["S", "4a", 0.254, 0.1159, 0.3194], ["O", "4a", 0.0311, 0.3689, 0.8616], ["O", "4a", 0.024, 0.424, 0.1493], ["O", "4a", 0.0717, 0.1712, 0.4741], ["O", "4a", 0.1518, 0.1801, 0.1647], ["O", "4a", 0.1682, 0.3623, 0.7792], ["O", "4a", 0.1822, 0.4319, 0.483], ["O", "4a", 0.2638, 0.1329, 0.4963], ["O", "4a", 0.258, 0.0588, 0.798], ["O", "4a", 0.346, 0.1889, 0.3283], ["O", "4a", 0.3685, 0.3284, 0.7974], ["O", "4a", 0.4696, 0.4182, 0.3427], ["O", "4a", 0.4596, 0.3739, 0.631]], "relaxed_in": "r²SCAN", "starting_structure": "a calculated one from the Materials Project"}, "ground_state": {"method": "r²SCAN", "program": "dft", "energy_above_hull_meV_per_atom": 25, "magnetic_order": "none"}, "notes_on_the_results": {"notes": ["Electrons, whose edge lies at the zone-boundary point k = (1, 0, 0): 2.40 mₑ along c, 3.43 along b and 72 normal to the bc plane, with a harmonic mean of 4.15. Their density-of-states mass, with all bands and valleys, is 5.01 mₑ. At the edge's own wavevector, the next band lies 0.33 eV higher. Among the states within 0.1 eV of the edge, that vertical distance falls to about 0.09 eV.", "The valence band comes within 0.02 eV of its top at the zone-boundary point k = (1, 0, 0) too.", "Holes, whose edge lies at Γ: 2.37 mₑ along c, 3.19 along b and 120 normal to the bc plane, with a harmonic mean of 4.04. Their band comes within 0.02 eV of that edge at the zone-boundary point k = (1, 0, 0), where the gap counts as direct. Their density-of-states mass, with all bands and valleys, is 6.57 mₑ. At the edge's own wavevector, the next band lies 0.27 eV lower. Among the states within 0.1 eV of the edge, that vertical distance falls to about 0.16 eV."], "on_the_method": {"known_error": "We have no test on bands as narrow as its electrons' and holes', whose masses depend strongly on the functional, and whose real carriers often hop as small polarons."}}, "run_times": {"this_property": ["r²SCAN single point with band energies, 5 runs (34 atoms, 3×3×3 k-mesh): from 25 s (bands at 39 k-points) to 94 s (bands at 320 k-points) on 16 vCPUs (AMD EPYC), summing to 5.6 min.", "BoltzTraP2, band interpolation and Boltzmann transport (34 atoms, 9 bands, 435 irreducible k-points): 6 s on 4 vCPUs (AMD EPYC).", "Together these used 90 vCPU-minutes."]}}